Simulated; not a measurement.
{"formula": "Na6Si3OS8", "space_group": "P2_1/c", "property": "relaxed structure and ground state", "method": {"name": "revPBE", "program": "dft", "in_general": "The crystal is relaxed with density functional theory in a plane-wave PAW code, using revPBE, a GGA functional, with spin. DFT starts from a learned potential's guess (PET-MAD or PET-OMat) where that lies near the starting structure, and from the starting structure too where the guess goes far. A few collinear magnetic orders are tried wherever a moment survives, and the relaxation keeps the starting symmetry unless such an order lowers it. All this is at 0 K, for perfectly ordered crystals, without zero-point energy, spin–orbit coupling, a Hubbard U or long-range dispersion forces."}, "values": {"volume_Å3_per_atom": 24.19, "density_g_per_cm3": 1.89, "formation_energy_eV_per_atom": -1.168, "band_gap_eV": 3.36, "least_direct_gap_eV": 3.45, "magnetic_order": "none"}, "structure": {"cell": {"a": 7.008, "b": 14.786, "c": 17.957, "beta": 110.63}, "sites": [["Na", "4e", 0.0199, 0.079, 0.0813], ["Na", "4e", 0.0765, 0.6577, 0.8646], ["Na", "4e", 0.0912, 0.1811, 0.3149], ["Na", "4e", 0.2633, 0.062, 0.523], ["Na", "4e", 0.3555, 0.4949, 0.2925], ["Na", "4e", 0.4652, 0.1808, 0.9854], ["Si", "4e", 0.1763, 0.6522, 0.6492], ["Si", "4e", 0.2961, 0.6414, 0.123], ["Si", "4e", 0.5065, 0.23, 0.181], ["O", "4e", 0.1777, 0.7381, 0.1263], ["S", "4e", 0.0898, 0.5373, 0.1253], ["S", "4e", 0.1134, 0.1269, 0.8451], ["S", "4e", 0.2346, 0.2476, 0.0834], ["S", "4e", 0.2478, 0.6702, 0.3439], ["S", "4e", 0.2757, 0.5677, 0.5755], ["S", "4e", 0.4311, 0.1418, 0.2661], ["S", "4e", 0.4044, 0.6319, 0.0282], ["S", "4e", 0.4077, 0.6348, 0.7701]], "relaxed_in": "revPBE", "starting_structure": "a measured one from the Crystallography Open Database", "before_relaxation": {"space_group": "P2_1/c", "cell": {"a": 6.801, "b": 14.341, "c": 17.514, "beta": 112.29}, "sites": [["Na", "4e", 0.0116, 0.0765, 0.0881], ["Na", "4e", 0.0699, 0.6512, 0.8616], ["Na", "4e", 0.1075, 0.186, 0.327], ["Na", "4e", 0.2742, 0.0625, 0.5278], ["Na", "4e", 0.3455, 0.5009, 0.2918], ["Na", "4e", 0.4573, 0.1704, 0.9873], ["Si", "4e", 0.1939, 0.6462, 0.6509], ["Si", "4e", 0.3045, 0.6436, 0.1243], ["Si", "4e", 0.4916, 0.2331, 0.1772], ["O", "4e", 0.186, 0.7423, 0.1277], ["S", "4e", 0.0889, 0.539, 0.1229], ["S", "4e", 0.0972, 0.1156, 0.8424], ["S", "4e", 0.2138, 0.2475, 0.0738], ["S", "4e", 0.2456, 0.6774, 0.3407], ["S", "4e", 0.2883, 0.5613, 0.5746], ["S", "4e", 0.4139, 0.1415, 0.2609], ["S", "4e", 0.4199, 0.6358, 0.0308], ["S", "4e", 0.4365, 0.6293, 0.7738]]}}, "measured": ["The calculation began from the structure of COD 7044187 (Wu et al., Dalton Trans., 2017, doi:10.1039/C7DT03125D)."], "notes_on_the_results": {"notes": ["Relaxed Na₆Si₃OS₈: space group P2_1/c, 72 atoms in the primitive cell, 24.19 Å³ per atom, 1.89 g/cm³", "Neighbours: Na1 has 6 S (4 at 2.84 to 2.98 and 2 at 3.57 to 3.67 Å). Na2 has 6 S at 2.89 to 3.55 Å. Na3 has 1 O at 2.60 Å and 4 S (2 at 2.87, 1 at 2.88 and 1 at 3.01 Å). Na4 and Na6 have 5 S at 2.93 to 3.05 Å [distorted NaS₅ square pyramid]. Na5 has 6 S at 2.85 to 3.03 Å [NaS₆ octahedron, angles 70 to 106°]. Si1 and Si2 have 1 O at 1.66 to 1.67 Å and 3 S at 2.10 to 2.22 Å [SiOS₃ tetrahedron, angles 104 to 118°]. Si3 has 4 S at 2.10 to 2.21 Å [SiS₄ tetrahedron, angles 105 to 116°]. O has 2 Si at 1.66 and 1.67 Å (152° apart) and 1 Na at 2.60 Å. S1 and S4 have 1 Si at 2.12 Å and 5 Na at 2.87 to 3.14 Å. S2 has 1 Si at 2.10 Å and 5 Na (3 at 2.85 to 2.95 and 2 at 3.55 to 3.57 Å). S3, S5 and S7 have 1 Si at 2.10 to 2.11 Å and 4 Na at 2.84 to 3.05 Å. S6 and S8 have 2 Si at 2.18 to 2.22 Å (106 to 107° apart) and 2 Na at 2.87 to 3.34 Å. The shortest Si–Si distance is 3.24 Å, Na–Si 3.29 Å and Na–Na 3.67 Å.", "Formation energy: −1.168 eV per atom, from bcc Na (space group Im-3m), Si (space group Fd-3m), O₂ molecules and orthorhombic S₈ (space group Fddd).", "Magnetism: no moments survive from a start with parallel spins.", "Band gap (revPBE): 3.36 eV, indirect, from the zone-boundary point k = (0.5, 0, 0) to Γ. The least direct gap is 3.45 eV, at Γ. Here k is in the reciprocal axes of the conventional cell."]}, "run_times": {"this_calculation": ["The learned potential PET-MAD, first guess at the structure, which DFT may not use (72 atoms): 26 s on 4 vCPUs (AMD EPYC).", "revPBE single point, 2 runs (72 atoms): 19 s (8 k-points, spin-polarised) and 41 s (24 k-points) on 16 vCPUs (AMD EPYC).", "revPBE relaxation (72 atoms, 8 k-points, 10 steps): 60 s on 16 vCPUs (Intel Xeon).", "revPBE single point with band energies, 2 runs (72 atoms, 6 k-points): 45 s (bands at 28 k-points) and 2.4 min (bands at 73 k-points) on 16 vCPUs.", "Together these used 84 vCPU-minutes."]}}